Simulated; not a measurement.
{"formula": "CoPt3Ge4", "space_group": "Pm", "property": "electric field gradients and quadrupole couplings", "method": {"name": "r²SCAN", "program": "dft", "known_error": "These runs use the DFT code's usual PAW data, as the ground state did."}, "notes": ["The gradients are for atoms at rest. Vzz is the tensor's principal value of largest size. A coupling is the size of eQVzz/h, for the isotope's tabulated quadrupole moment Q (Stone, IAEA, INDC(NDS)-0833, 2021). A site's number counts its element's sites in the structure's order.", "Spin–orbit coupling is left out, which can move the gradients at and beside Pt. In our tests it moved some heavy elements' by next to nothing, and Bi's in Bi₂Se₃ by over half.", "The gradients are those of the magnetic state, whose order, uneven filling of the orbitals or slight distortion can give a site a gradient or an asymmetry that the structure's symmetry forbids. Where it makes a site's atoms differ, the largest is given. An NQR line leaves out the hyperfine field of that order, which would split it.", "The remaining notes are on the crystal's structure and ground state.", "r²SCAN can give a metal moments that are too large, or that the real one lacks, and can choose the wrong order."], "caution": "Some of these results are doubtful; see the notes after them.", "structure": {"cell": {"a": 5.558, "b": 3.651, "c": 6.143, "beta": 90.07}, "sites": [["Co", "1a", 0, 0, 0], ["Pt", "1a", 0.4971, 0, 0.0944], ["Pt", "1b", -0.0006, 0.5, 0.6107], ["Pt", "1b", 0.4961, 0.5, 0.4895], ["Ge", "1a", 0.3053, 0, 0.72], ["Ge", "1a", 0.8231, 0, 0.3712], ["Ge", "1b", 0.1762, 0.5, 0.2001], ["Ge", "1b", 0.7061, 0.5, 0.8968]], "relaxed_in": "r²SCAN", "starting_structure": "a guess, made by putting other elements into another crystal's structure, and relaxing or resizing it with learned potentials"}, "values": {"sites": {"Co": {"Vzz_1e21_V_per_m2": -1.78, "asymmetry": 0.86, "isotope": "59Co", "quadrupole_coupling_size_MHz": 18.1, "highest_NQR_line_MHz": 3.57}, "Pt1": {"Vzz_1e21_V_per_m2": 12.0, "asymmetry": 0.79, "Vzz_axis": "along b"}, "Pt2": {"Vzz_1e21_V_per_m2": 8.31, "asymmetry": 0.23, "Vzz_axis": "along b"}, "Pt3": {"Vzz_1e21_V_per_m2": 7.68, "asymmetry": 0.31, "Vzz_axis": "along b"}, "Ge1": {"Vzz_1e21_V_per_m2": -6.43, "asymmetry": 0.38, "isotope": "73Ge", "quadrupole_coupling_size_MHz": 30.5, "highest_NQR_line_MHz": 5.02}, "Ge2": {"Vzz_1e21_V_per_m2": -5.7, "asymmetry": 0.14, "isotope": "73Ge", "quadrupole_coupling_size_MHz": 27.0, "highest_NQR_line_MHz": 4.49}, "Ge3": {"Vzz_1e21_V_per_m2": 11.1, "asymmetry": 0.37, "isotope": "73Ge", "quadrupole_coupling_size_MHz": 52.5, "highest_NQR_line_MHz": 8.65}, "Ge4": {"Vzz_1e21_V_per_m2": 12.0, "asymmetry": 0.48, "isotope": "73Ge", "quadrupole_coupling_size_MHz": 57.0, "highest_NQR_line_MHz": 9.33}}}, "ground_state": {"method": "r²SCAN", "program": "dft", "energy_above_hull_meV_per_atom": 0, "magnetic_order": "antiferromagnetic"}, "notes_on_the_results": {"notes": ["By Löwdin's projections in the DFT code, Pt1's d orbitals hold 8.93 electrons, and dxy + dx²−y² − (dxz + dyz)/2 − dz² is −0.02, with z along the axis of Vzz; Pt2's d orbitals hold 8.95 electrons, and dxy + dx²−y² − (dxz + dyz)/2 − dz² is −0.04, with z along the axis of Vzz; Pt3's d orbitals hold 8.96 electrons, and dxy + dx²−y² − (dxz + dyz)/2 − dz² is −0.03, with z along the axis of Vzz. These counts move charge from anions to cations, so they compare only between sites with like neighbours, and to about 0.03 electron. A positive imbalance makes Vzz more positive, but uneven p orbitals, which aren't counted, often outweigh it.", "The gradient at Pt1, Pt2 and Pt3 is what is left of large parts that cancel.", "At Co, Ge1, Ge2, Ge3 and Ge4, a coarser mesh of k-points may change the gradient by up to a quarter, or by 0.04 × 10²¹ V/m² where it is small.", "We haven't compared a gradient at Pt1, Pt2 and Pt3 with measurement, so the known error doesn't cover it.", "Where the asymmetry is near 1, Vzz's sign and axis say little."]}, "run_times": {"this_property": ["r²SCAN single point with electric field gradients (16 atoms, 756 k-points, spin-polarised): 6.6 min on 16 vCPUs (Intel Xeon).", "r²SCAN single point with electric field gradients on a coarser k-mesh as a check (16 atoms, 360 k-points, spin-polarised): 3.0 min on 16 vCPUs (Intel Xeon).", "r²SCAN single point (16 atoms, 360 k-points, spin-polarised): 2.1 min on 16 vCPUs (AMD EPYC).", "Together these used 3.1 vCPU-hours."]}}